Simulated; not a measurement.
{"formula": "PbCdO3", "space_group": "Pnma", "property": "orbital make-up of the electronic states", "method": {"name": "r²SCAN, with Löwdin's projections of the states", "program": "our DFT code", "known_error": "In our tests on 61 crystals, our DFT code and VASP agreed within 0.05 eV on a centre and 1 point on a share nine times in ten, but another choice of orbitals often changes a share by 10 to 60% of itself, and typically moves a centre by 0.1 eV, or by 0.3 for an early metal's d and 0.7 for a metal's p."}, "notes": ["Our DFT code projects the states on free atoms' orbitals, made orthogonal by Löwdin's method, and our own script averages over energy, so counts and shares are approximate.", "A shell's centre is the mean energy of the middle 80% of its filled states, over all its element's atoms, and its marks are the means around their 10% and 90% points. Its count includes its share of the bonds, so a formally empty shell has one too.", "What a shell has below the lowest energy that is counted, as in the 2s bands of N, O and F, is left out, so its count can be short.", "In our tests against measurement (in arXiv:1505.05245 and arXiv:2007.11150), r²SCAN put the d states of Zn and Cd 1.6 to 3.2 eV too high.", "Energies are from the valence-band top, and states are counted down to −12 eV, or −17 for Pb 6s and Cd 4d. A shell may have gaps between its marks, so its centre is a mean and needn't be a level. Weight in a distant band can pull a mark far out, and the centre too.", "The shares of the highest filled and the lowest empty state are means over any states that are degenerate with them. Those within 0.3 eV can differ, since a flatter band nearby can outweigh that state.", "The rest of the states lies in shells that aren't named, such as most elements' outer s, or in no orbital, as between the atoms. At the lowest empty state it is so large that the named shells are a poor description. Most metals' empty p shells aren't projected on, so their neighbours' counts and shares take in part of that weight.", "These states are calculated without spin–orbit coupling, which would split Pb 6p.", "The remaining notes are on the crystal's structure and ground state.", "The gap of an oxide of Zn, Cd, In or tetravalent Sn in r²SCAN is often half the real one."], "caution": "Some of these results are doubtful; see the notes after them.", "values": {"filled_shells": {"Pb 6s": {"electrons_per_atom": 0.9, "centre_eV": -6.69, "lower_mark_eV": -8.4, "upper_mark_eV": -4.4}, "Pb 6p": {"electrons_per_atom": 0.9, "centre_eV": -3.1, "lower_mark_eV": -5.5, "upper_mark_eV": -1.5}, "Cd 4d": {"electrons_per_atom": 9.9, "centre_eV": -6.11, "lower_mark_eV": -6.5, "upper_mark_eV": -4.8}, "O 2p": {"electrons_per_atom": 5.0, "centre_eV": -1.68, "lower_mark_eV": -5.0, "upper_mark_eV": -0.2}}, "shares_within_0.3_eV_of_the_valence_band_top_percent": {"O 2p": 93, "Cd 4d": 5, "the rest": 2}, "shares_within_0.3_eV_of_the_conduction_band_bottom_percent": {"O 2p": 40, "Pb 6s": 21, "Cd 4d": 1, "the rest": 38}, "shares_of_the_highest_filled_state_percent": {"O 2p": 91, "Cd 4d": 6, "the rest": 3}, "shares_of_the_lowest_empty_state_percent": {"O 2p": 35, "Pb 6s": 20, "Cd 4d": 1, "the rest": 44}}, "structure": {"cell": {"a": 5.763, "b": 8.224, "c": 5.644}, "sites": [["Pb", "4a", 0, 0, 0], ["Cd", "4c", 0.0494, 0.25, 0.4902], ["O", "4c", 0.4245, 0.25, 0.6274], ["O", "8d", 0.1881, 0.5698, 0.684]], "relaxed_in": "r²SCAN", "starting_structure": "a calculated one from the Materials Cloud three-dimensional crystals database, as copied in the data set Massive Atomic Diversity"}, "ground_state": {"method": "r²SCAN", "program": "our DFT code", "energy_above_hull_meV_per_atom": 26, "magnetic_order": "none"}, "notes_on_the_results": {"notes": ["At the conduction-band bottom the band is so light that few k-points lie near it, so the shares within 0.3 eV of it may be off by 10 points.", "The remaining notes are on the crystal's structure and ground state.", "The crystal lies 26 meV per atom above another structure of this formula, one built by analogy with a form of CdSnO₃, in space group R-3."]}, "run_times": {"this_property": ["Our DFT code, r²SCAN single point with density of states (20 atoms, 100 k-points, 700-point k-mesh for the density of states): 26 s on 16 vCPUs (AMD EPYC)."]}}